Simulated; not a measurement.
{"formula": "Cs2HfF6", "space_group": "P-3m1", "property": "point defect", "of": {"defect": "S on F's site"}, "method": {"name": "HSE06 supercell at one k-point, with the atoms held where r²SCAN left them after a search in PBEsol, and corrected for its size", "program": "VASP 6.6.1, with our DFT code for the band gap and the permittivities, and pydefect 0.10.1 for the correction"}, "notes": ["Charges from +3 to −1 were calculated, in a supercell of 54 atoms whose images lie 10.0 Å apart. There, at one mean-value k-point, away from Γ, VASP relaxed 18 defect structures with PBEsol, and then, with r²SCAN, the best at each charge that the defect held. A relaxation stops, often at its first step in the second functional, once it is predicted to gain under 4 meV more in the first or 8 meV in the second, and that gain is counted. One that runs out of steps may have up to 50 meV left. The size correction (after Kumagai and Oba) uses a static permittivity of 7.2 to 7.5 by axis.", "The remaining notes are on the crystal's structure and ground state.", "The gap of a halide in r²SCAN is typically 25 to 35% too narrow, by our tests."], "caution": "Some of these results are doubtful; see the notes after them.", "structure": {"cell": {"a": 6.382, "c": 4.982}, "sites": [["Cs", "2d", "1/3", "2/3", 0.3033], ["Hf", "1a", 0, 0, 0], ["F", "6i", 0.1514, 0.8486, 0.7778]], "relaxed_in": "r²SCAN", "starting_structure": "a measured one from the Crystallography Open Database"}, "values": {"host_band_gap_eV": 9.58, "stable_charges": [3, 1, 0, -1], "further_charges_may_be_stable": true, "transition_levels": [{"charges": "+3/+1", "above_valence_band_eV": 2.7, "below_conduction_band_eV": 6.88}, {"charges": "+1/0", "above_valence_band_eV": 3.96, "below_conduction_band_eV": 5.61}, {"charges": "0/-1", "above_valence_band_eV": 5.35, "below_conduction_band_eV": 4.23}]}, "ground_state": {"method": "r²SCAN", "program": "our DFT code", "energy_above_hull_meV_per_atom": 0, "magnetic_order": "none"}, "notes_on_the_results": {"notes": ["VASP then ran HSE06 on five of the defect's structures and on the perfect cell, with the atoms held. Those are the states that were stable in r²SCAN or might become so, and the hybrid hasn't tested any other charge. The valence-band top is the perfect cell's highest level, moved by r²SCAN's step from its k-point to the true top, and the gap of 9.6 eV is HSE06's by our DFT code. These values leave out spin–orbit coupling, which narrows the ground state's gap by 0.06 eV.", "As the Fermi level rises through the gap, the defect's charge goes from +3 to +1, then 0, then −1. (+3/+1) lies 2.70 eV above the valence-band top and 6.88 eV below the conduction-band bottom. It takes more than one electron at once (negative U), and there the charge +2 lies 0.42 eV higher. (+1/0) lies 3.96 eV above the valence-band top and 5.61 eV below the conduction-band bottom. (0/−1) lies 5.35 eV above the valence-band top and 4.23 eV below the conduction-band bottom.", "Counting from the valence-band top, the study from r²SCAN's energies, in the same gap, has (+3/+1) at 2.58 eV; (+1/0) at 3.74 eV; (0/−1) at 5.33 eV.", "At a charge of −1, it has 1 Hf at 2.35 Å and 4 Cs at 3.22 to 3.35 Å, where F had 1 Hf at 2.01 Å and 4 Cs at 3.10 to 3.30 Å. At a charge of 0, with one unpaired electron and 87% of the atoms' spin on one S, it has 1 Hf at 2.51 Å, 2 F at 2.96 to 3.04 Å and 4 Cs at 3.24 to 3.43 Å, where F had 1 Hf at 2.01 Å, 1 F at 2.78 Å and 4 Cs at 3.10 to 3.30 Å, and lies 0.3 Å off the site. At a charge of +1, it has 1 F at 1.79 Å, where F had 1 Hf at 2.01 Å (of which 1 Hf is now 2.54 Å away), and lies 0.7 Å off the site, and 3 F atoms have moved 0.7 to 0.9 Å towards the defect's site. At a charge of +3, it has 2 F at 1.64 to 1.68 Å, where F had 1 Hf at 2.01 Å (of which 1 Hf is now 4.08 Å away), and lies 2.3 Å off the site, and 2 F atoms have moved 1.4 to 1.6 Å towards the defect's site.", "No charge more positive than +3 was calculated, though it may reach one, so a level may be missing. At a charge of +3 it has moved so far that it is really an interstitial beside a vacancy. Only the nearest neighbours are listed, so longer bonds may be left out.", "HSE06 often makes so wide a gap too narrow, by a few tenths of an eV or, in the widest, by over 2 eV, so levels may lie further from one edge or both than is given, and one just inside the true gap may be missed.", "The remaining notes are on the crystal's structure and ground state.", "Learned potentials relaxed some other structures of this formula and put them higher, and DFT didn't calculate them, so one may still be lower."], "on_the_method": {"known_error": "Only two deep acceptors' levels were checked, which were 0.06 and 0.13 eV deeper than measured."}}, "run_times": {"this_property": ["Our DFT code, r²SCAN single point (9 atoms, 60 k-points): 3 s on 4 vCPUs (Intel Xeon Platinum 8488C).", "Our DFT code, HSE06 single point with band energies (9 atoms, 36 k-points, bands at 2 k-points): 36 s on 16 vCPUs (Intel Xeon).", "Our DFT code, r²SCAN single point with band energies (9 atoms, 150 k-points, bands at 4 k-points): 8 s on 4 vCPUs (Intel Xeon 6975P-C).", "Our DFT code, r²SCAN DFPT Γ-point phonons, permittivity and Born charges with their ground state (9 atoms, 60 k-points, further k-points of its own for the field's response): 32 s on 4 vCPUs (AMD EPYC).", "pydefect, finite-size charge corrections, 23 runs: 2 to 3 s each on 4 vCPUs, summing to 54 s.", "Its runs, timed or not, include those on the perfect crystal, and the semilocal search for the defect's structures."]}}